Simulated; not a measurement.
{"formula": "K2NpZr2S6", "space_group": "C2/m", "property": "magnetic ground state among collinear orders", "method": {"name": "r²SCAN+rVV10", "program": "dft", "known_error": "On compounds of Ce, Yb and the actinides in our tests, it told rightly whether a magnet has a net moment or is an antiferromagnet in 29 of 41, and gave moments to 30 of 43 that have no magnetic order."}, "notes": ["The moments are spins alone, and a site's is that within a sphere whose radius is about 0.4 of its atom's shortest bond.", "The values with spin–orbit coupling rest on a further run, with no atom moved and the spins started along c. All the others leave it out. A small change in an actinide's spin doesn't show that the coupling matters little.", "A partly filled 5f shell has several states in r²SCAN, and a calculation can end in one that is up to 0.1 eV per atom above the lowest, with another gap and another ranking of the magnetic orders. In our tests, r²SCAN's volumes for metals with moments on uranium, plutonium or americium ran from 6% too small to 15% too large.", "The moments on neptunium are the spins alone, without the orbital moment, which opposes the spin and is usually as large or larger. The real moments on neptunium, and their order, may be quite different, and in many such metals they vanish.", "r²SCAN+rVV10 can give a metal moments that are too large, or that the real one lacks, and can choose the wrong order."], "caution": "Some of these results are doubtful; see the notes after them.", "values": {"magnetic_order": "antiferromagnetic", "kind_of_order_is_decided_in_this_method": false, "net_moment_μB_per_formula_unit": 0.0, "site_moments_μB": {"Np": [3.46, -3.46], "Zr": [0.03, -0.03]}, "with_spin_orbit": {"sizes_of_spin_moments_μB": {"Np": 3.3}}, "without_it_on_the_same_k_points": {"sizes_of_spin_moments_μB": {"Np": 3.46}}, "list_of_orders": [{"order": "the ground state's order (spins opposed in all of the Np–Np pairs at 6.59 Å, half at 6.64 Å and all at 7.75 Å)", "energy_meV_per_magnetic_atom": -6.0}, {"order": "spins opposed in all of the Np–Np pairs at 6.59 Å, half at 6.64 Å and none at 7.75 Å", "energy_meV_per_magnetic_atom": -6.0}, {"order": "spins opposed in none of the Np–Np pairs at 6.59 Å, none at 6.64 Å and all at 7.75 Å", "energy_meV_per_magnetic_atom": -0.3}, {"order": "parallel spins", "energy_meV_per_magnetic_atom": 0}]}, "structure": {"cell": {"a": 6.578, "b": 11.491, "c": 7.753, "beta": 106.01}, "sites": [["K", "4g", 0, 0.1631, 0], ["Np", "2c", 0, 0, 0.5], ["Zr", "4h", 0, 0.3338, 0.5], ["S", "4i", 0.2892, 0, 0.2994], ["S", "8j", 0.2395, 0.176, 0.6986]], "relaxed_in": "r²SCAN+rVV10", "starting_structure": "a calculated one from the Alexandria database"}, "ground_state": {"method": "r²SCAN+rVV10", "program": "dft", "energy_above_hull_meV_per_atom": 30}, "notes_on_the_results": {"notes": ["By their coarse meshes of k-points, the list's energies can be several meV off.", "The magnetic order is undecided, since the lowest states are too close to rank with confidence. One of them has a net moment of 4.7 μB per formula unit, and the values are for another. Spins are opposed in all of the Np–Np pairs at 6.58 Å and in half at 6.62 Å. The spins form alternating (1 1 −1) layers, 5.1 Å apart. With its spins parallel, the net moment is 4.67 μB per formula unit, which counts the spin outside the spheres too.", "This is the lowest state found from six collinear starts. The list's distances and energies, per Np, are from rougher runs with fewer k-points, on the structure relaxed from parallel spins. With the two compared states relaxed and with the full k-points, this state lies 3.1 meV per Np below parallel spins. The list leaves out further states, from +0.3 up.", "The ground state's Fermi level lies about 0.3 eV above a gap of about 0.6 eV, with 2 electrons between them for every 22 atoms. DFT can miss strong correlation in the 5f bands of neptunium, so the real states at the Fermi level may be quite different."]}}